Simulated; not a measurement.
{"formula": "K3NbS4", "space_group": "Pnma", "property": "Bader charges", "method": {"name": "r²SCAN+rVV10, with Bader's analysis of the density", "program": "our DFT code", "known_error": "In our tests on over 100 crystals, our DFT code's and VASP's mean charges of an element differed by 0.01 e in the median, and by about 0.3 e at most, in perchlorates, where our DFT code's match a calculation with all the electrons."}, "notes": ["A Bader charge is not an oxidation state: in a salt it's usually smaller, and in an alloy it also counts how the atoms share the space.", "Our own script averages the atoms' charges, and gives any maximum of the density on a bond between two like atoms of a non-metal or metalloid to those atoms.", "The remaining notes are on the crystal's structure and ground state.", "The gap in r²SCAN+rVV10 is typically 20 to 30% too narrow, by our tests."], "values": {"mean_charges_e": {"K": 0.83, "Nb": 1.91, "S": -1.1}, "mean_basin_volumes_Å3": {"K": 21.9, "Nb": 14.3, "S": 37.3}}, "structure": {"cell": {"a": 9.24, "b": 10.614, "c": 9.349}, "sites": [["K", "4c", 0.1346, 0.25, 0.0827], ["K", "8d", 0.0564, 0.5443, 0.289], ["Nb", "4c", 0.2138, 0.25, 0.5139], ["S", "4c", 0.1916, 0.25, 0.7561], ["S", "4c", 0.4879, 0.25, 0.0852], ["S", "8d", 0.1661, 0.5726, 0.9479]], "relaxed_in": "r²SCAN+rVV10", "starting_structure": "a calculated one from the Materials Project"}, "ground_state": {"method": "r²SCAN+rVV10", "program": "our DFT code", "energy_above_hull_meV_per_atom": 0, "magnetic_order": "none"}, "run_times": {"this_property": ["Our DFT code, r²SCAN+rVV10 single point with Bader charges (32 atoms, 54 k-points): 38 s on 16 vCPUs (AMD EPYC)."]}}